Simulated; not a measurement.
{"material": "amorphous Ca₀.₉Hf₀.₁O₁.₁ on monolayer WS₂", "family": "amorphous insulators on monolayer channels", "design": {"channel": "WS2", "host": "Ca", "guest": "Hf", "share": 0.1, "nitrogen": 0}, "what": "one periodic stack of amorphous Ca₀.₉Hf₀.₁O₁.₁ and monolayer WS₂, with two interfaces", "formula": "Ca52Hf6W12H8O68S24", "method": "A stack is periodic, with one perfect trigonal prismatic sheet of 12 formula units between the two faces of a film of the insulator. The film was melted and quenched alone by the learned potential PET-MAD, with every mass set to 25 u, and four hydrogens on each face, which extra anions balance (two H₂O in an oxide). Restraints kept it within 21 Å, the anions apart, and each hydrogen on an anion near its face. That potential, with D3's dispersion, laid the sheet on the film and set the stack's height. Then r²SCAN+rVV10 relaxed its atoms for up to about eight steps at Γ, and r²SCAN at one other k-point lined up the sheet and the film's middle by the potentials at their atoms. The insulator's edges are medians over 6 cells of the glass alone, which PET-MAD quenched and r²SCAN relaxed. They are from PBE0 with 1/ε∞ of exact exchange, in one snapshot of PET-MAD's zero-point and 300 K vibrations. The sheet is cut from the 2H crystal, as r²SCAN+rVV10 relaxes that. Its edges are the free sheet's in HSE06, each moved as spin–orbit coupling moves r²SCAN's. The code is our DFT code, but for the crystal, the spin–orbit shifts and the glass's ε∞, which are VASP's.", "check_against_measurements": {"summary": "This method failed its check, against 20 barriers for holes by photoemission on MoS₂ and WS₂ of one or more layers. A change of insulator was 1.31 eV off (root mean square), where 0.5 was allowed and predicting no change gives 1.28. The values were 1.0 eV off, and the worst, one each of TiO₂ and ZnO, 2.5 eV. Three changes of channel on silica were 0.95 eV off, against 0.57. Six conduction edges by internal photoemission were from 0.4 eV too low to 1.4 eV too high. These figures are from before hydrogen was tethered to the anions in the melt. The channel's gap, which the barrier for electrons subtracts, is unchecked, as are the density, the permittivity and the bonds.", "properties": {}}, "caveats": ["The barriers rest on the dipoles of the film's faces, which the potential and the assumed amount of hydrogen set, and the standard errors leave that out. The potential feels no long-range field, and nothing keeps a film unpolarised. So a stack's barriers are for the film's middle, between faces whose own can differ by 2 eV. An insulator that is grown on a sheet may meet it quite differently, and its screening of the sheet's gap isn't included.", "A stack has a gap if r²SCAN gives it over 0.3 eV at its one k-point. The others are averaged in, and the mean is unsound if they are the majority.", "By our own rule, a cell is partly crystallised if its cations' strongest Bragg peak is over half a perfect crystal's. Glassy ones have 0.15 to 0.4 of it, and some lie between.", "The hybrid's gaps of these glasses can miss those of real films by about 2 eV either way. Silica's is 9.9 eV against a measured 8.9 (Afanas'ev and Stesmans, 2000).", "The quick quench leaves defects in some films, such as molecules of water, or silicon with under four anions."], "caution": "Some of these results are doubtful; see the notes after them.", "this_stack": {"electron_barrier_ev": 3.061, "hole_barrier_ev": -0.235, "r2scan_gap_at_one_k_point_ev": 0.377}, "mean_of_all_stacks": {"electron_barrier_ev": 2.823, "hole_barrier_ev": 0.002, "percent_with_a_gap": 93.75}, "partly_crystallised": false, "strongest_bragg_peak_of_the_cations": 0.219, "closest_pair_across_without_hydrogen": {"atoms": "S–O", "angstrom": 2.73}, "hydrogens_on_no_anion": 0, "oxygens_with_two_or_more_hydrogens": 0, "quench_ps": 15.6, "structure_from_learned_potential": {"lattice_angstrom": [[10.97, 0.0, 0.0], [-5.485, 9.5, 0.0], [0.0, 0.0, 26.189]], "sites_fractional": [["W", 0.1597, 0.6824, 0.0543], ["S", 0.8259, 0.3492, 0.9949], ["S", 0.8275, 0.3485, 0.1131], ["W", 0.3276, 0.017, 0.0544], ["S", 0.9919, 0.6826, 0.9949], ["S", 0.9925, 0.6809, 0.1136], ["W", 0.1597, 0.1837, 0.0549], ["S", 0.8281, 0.8522, 0.9965], ["S", 0.8283, 0.8505, 0.1152], ["W", 0.3257, 0.5149, 0.0552], ["S", 0.9929, 0.1819, 0.9951], ["S", 0.9939, 0.1843, 0.1151], ["W", 0.4941, 0.8512, 0.0554], ["S", 0.161, 0.5159, 0.9946], ["S", 0.1597, 0.5167, 0.1142], ["W", 0.4922, 0.3486, 0.0555], ["S", 0.1601, 0.0166, 0.9948], ["S", 0.1617, 0.0185, 0.1132], ["W", 0.6615, 0.6842, 0.0555], ["S", 0.3266, 0.3483, 0.996], ["S", 0.3263, 0.3496, 0.115], ["W", 0.8275, 0.0174, 0.0559], ["S", 0.4938, 0.6833, 0.9972], ["S", 0.4933, 0.6833, 0.1148], ["W", 0.6597, 0.1825, 0.0547], ["S", 0.3273, 0.8502, 0.9949], ["S", 0.3254, 0.8497, 0.1141], ["W", 0.8258, 0.5155, 0.0545], ["S", 0.4938, 0.1841, 0.9951], ["S", 0.4936, 0.1827, 0.1147], ["W", 0.9938, 0.8498, 0.0549], ["S", 0.6575, 0.5148, 0.9962], ["S", 0.6595, 0.5172, 0.1141], ["W", 0.9942, 0.3495, 0.0543], ["S", 0.6612, 0.017, 0.9959], ["S", 0.6604, 0.0173, 0.1151], ["O", 0.4429, 0.8086, 0.6278], ["O", 0.831, 0.5008, 0.4001], ["Ca", 0.0643, 0.4641, 0.7105], ["O", 0.591, 0.3502, 0.5099], ["Ca", 0.7041, 0.5412, 0.7713], ["O", 0.699, 0.2373, 0.631], ["Ca", 0.078, 0.9304, 0.7665], ["Ca", 0.8846, 0.886, 0.5988], ["Ca", 0.9912, 0.4282, 0.3611], ["Ca", 0.2473, 0.9132, 0.861], ["Ca", 0.2214, 0.4939, 0.8501], ["O", 0.2187, 0.9354, 0.4555], ["Ca", 0.5805, 0.9309, 0.8119], ["Ca", 0.4572, 0.6719, 0.381], ["O", 0.0801, 0.134, 0.3318], ["O", 0.2639, 0.0087, 0.3115], ["O", 0.0183, 0.1067, 0.5633], ["O", 0.0253, 0.8512, 0.8489], ["O", 0.9655, 0.8964, 0.6902], ["O", 0.5357, 0.3198, 0.7417], ["O", 0.4518, 0.881, 0.3617], ["O", 0.3394, 0.4142, 0.789], ["O", 0.441, 0.0075, 0.5381], ["Ca", 0.3066, 0.809, 0.4841], ["O", 0.2213, 0.7204, 0.2686], ["Ca", 0.1529, 0.0199, 0.3903], ["Ca", 0.1949, 0.0553, 0.6573], ["O", 0.8043, 0.1695, 0.3278], ["Hf", 0.2764, 0.6004, 0.6217], ["Ca", 0.384, 0.3778, 0.7008], ["O", 0.9972, 0.7955, 0.371], ["Ca", 0.3303, 0.7932, 0.7177], ["Ca", 0.5255, 0.2167, 0.5804], ["O", 0.8559, 0.985, 0.2488], ["O", 0.0423, 0.404, 0.7961], ["O", 0.573, 0.8591, 0.7322], ["Ca", 0.5881, 0.3948, 0.3968], ["O", 0.2419, 0.3386, 0.2426], ["Ca", 0.8884, 0.203, 0.6224], ["O", 0.4018, 0.5365, 0.5932], ["Ca", 0.0865, 0.9597, 0.5125], ["Ca", 0.4581, 0.5687, 0.5069], ["O", 0.0988, 0.8637, 0.2137], ["Ca", 0.8136, 0.9627, 0.7175], ["Ca", 0.7761, 0.3262, 0.4713], ["Ca", 0.5959, 0.9136, 0.5538], ["Ca", 0.3175, 0.2465, 0.3087], ["O", 0.8141, 0.5763, 0.6101], ["Ca", 0.2844, 0.8724, 0.6009], ["O", 0.405, 0.7197, 0.8373], ["O", 0.2249, 0.3767, 0.4981], ["O", 0.5932, 0.1079, 0.7677], ["O", 0.6917, 0.7306, 0.81], ["O", 0.5855, 0.5892, 0.4278], ["Ca", 0.42, 0.1511, 0.4685], ["Ca", 0.6045, 0.9847, 0.4236], ["O", 0.1481, 0.6746, 0.66], ["Hf", 0.3901, 0.3298, 0.8451], ["Ca", 0.0115, 0.9116, 0.2848], ["O", 0.3913, 0.4613, 0.8958], ["O", 0.9316, 0.549, 0.5004], ["O", 0.9011, 0.7732, 0.4811], ["Ca", 0.812, 0.2982, 0.769], ["O", 0.2679, 0.8978, 0.7788], ["Hf", 0.4125, 0.1139, 0.757], ["Ca", 0.6782, 0.4121, 0.6688], ["O", 0.3763, 0.0115, 0.6835], ["O", 0.7241, 0.9371, 0.8843], ["O", 0.3539, 0.2362, 0.398], ["Ca", 0.9864, 0.6162, 0.2402], ["O", 0.7641, 0.0342, 0.4894], ["Ca", 0.485, 0.6429, 0.7615], ["O", 0.0963, 0.8922, 0.5937], ["Hf", 0.9741, 0.6755, 0.4345], ["Ca", 0.5467, 0.6789, 0.8902], ["O", 0.7539, 0.4487, 0.2126], ["Ca", 0.7276, 0.8127, 0.4639], ["O", 0.6736, 0.7422, 0.5516], ["Hf", 0.8527, 0.864, 0.8505], ["O", 0.9732, 0.2989, 0.4345], ["Ca", 0.9927, 0.2201, 0.2699], ["O", 0.1425, 0.6517, 0.4227], ["Ca", 0.2287, 0.313, 0.5795], ["O", 0.8626, 0.503, 0.7253], ["Hf", 0.9635, 0.1762, 0.4995], ["O", 0.7199, 0.8793, 0.3806], ["Ca", 0.5883, 0.7073, 0.6387], ["O", 0.0443, 0.0893, 0.4504], ["Ca", 0.753, 0.7005, 0.3533], ["O", 0.2364, 0.1454, 0.7378], ["Ca", 0.9702, 0.5113, 0.5819], ["O", 0.3122, 0.5695, 0.6991], ["O", 0.2126, 0.6565, 0.5545], ["O", 0.9839, 0.4221, 0.2743], ["Ca", 0.729, 0.2832, 0.2718], ["O", 0.3735, 0.1367, 0.8357], ["O", 0.9224, 0.0035, 0.7944], ["O", 0.4881, 0.7759, 0.4735], ["O", 0.6092, 0.4307, 0.8472], ["Ca", 0.9626, 0.7003, 0.6697], ["O", 0.5621, 0.3434, 0.3094], ["Ca", 0.5977, 0.0327, 0.6763], ["Ca", 0.4916, 0.1045, 0.3392], ["O", 0.1014, 0.406, 0.6256], ["Ca", 0.2239, 0.7915, 0.3478], ["O", 0.84, 0.6828, 0.2794], ["O", 0.5521, 0.0573, 0.2607], ["O", 0.9099, 0.207, 0.7134], ["O", 0.9219, 0.3099, 0.5386], ["O", 0.7597, 0.6836, 0.9004], ["Ca", 0.3279, 0.9332, 0.2358], ["Ca", 0.639, 0.9271, 0.2977], ["O", 0.3654, 0.2553, 0.6248], ["Ca", 0.2806, 0.5556, 0.2771], ["O", 0.746, 0.963, 0.6321], ["Ca", 0.9021, 0.0942, 0.3824], ["O", 0.6041, 0.5786, 0.7021], ["O", 0.592, 0.1798, 0.4196], ["Ca", 0.1088, 0.496, 0.4866], ["O", 0.2341, 0.4856, 0.3582], ["Ca", 0.0845, 0.2279, 0.7763], ["Ca", 0.2089, 0.3198, 0.4139], ["Ca", 0.6273, 0.5349, 0.2543], ["O", 0.1638, 0.2304, 0.8591], ["Ca", 0.7479, 0.58, 0.5307], ["O", 0.5328, 0.6561, 0.2995], ["H", 0.74, 0.4057, 0.1797], ["H", 0.8275, 0.9386, 0.2163], ["H", 0.2562, 0.3302, 0.2068], ["H", 0.0583, 0.8819, 0.1844], ["H", 0.8211, 0.6732, 0.9237], ["H", 0.1287, 0.1942, 0.8925], ["H", 0.659, 0.5061, 0.872], ["H", 0.7383, 0.9904, 0.9152]]}, "structure_after_r2scan": {"lattice_angstrom": [[10.97, 0.0, 0.0], [-5.485, 9.5, 0.0], [0.0, 0.0, 26.189]], "sites_fractional": [["W", 0.1032, 0.6692, 0.0541], ["S", 0.7689, 0.3362, 0.9931], ["S", 0.7688, 0.3329, 0.1118], ["W", 0.269, 0.0031, 0.0532], ["S", 0.9373, 0.6696, 0.9948], ["S", 0.9355, 0.6678, 0.1141], ["W", 0.102, 0.1699, 0.0534], ["S", 0.7694, 0.8378, 0.9961], ["S", 0.7693, 0.836, 0.1149], ["W", 0.2686, 0.5017, 0.0535], ["S", 0.9343, 0.1679, 0.9936], ["S", 0.9368, 0.1711, 0.114], ["W", 0.4366, 0.8368, 0.0538], ["S", 0.1032, 0.5033, 0.9933], ["S", 0.1022, 0.5017, 0.1138], ["W", 0.4351, 0.3359, 0.0534], ["S", 0.1009, 0.0019, 0.9934], ["S", 0.1037, 0.0054, 0.1128], ["W", 0.6027, 0.6688, 0.0545], ["S", 0.2685, 0.3355, 0.9933], ["S", 0.2688, 0.3357, 0.1133], ["W", 0.7683, 0.0033, 0.055], ["S", 0.4361, 0.6694, 0.9944], ["S", 0.4348, 0.6689, 0.1139], ["W", 0.6013, 0.168, 0.0529], ["S", 0.2693, 0.8359, 0.9935], ["S", 0.2702, 0.8373, 0.1136], ["W", 0.7688, 0.5024, 0.0538], ["S", 0.435, 0.1697, 0.993], ["S", 0.4356, 0.1689, 0.1134], ["W", 0.9359, 0.8358, 0.0544], ["S", 0.6021, 0.5025, 0.9941], ["S", 0.6017, 0.5014, 0.114], ["W", 0.9365, 0.336, 0.053], ["S", 0.6028, 0.0021, 0.9936], ["S", 0.601, 0.0033, 0.1144], ["O", 0.458, 0.8107, 0.6291], ["O", 0.8483, 0.5104, 0.4008], ["Ca", 0.0791, 0.4673, 0.7105], ["O", 0.6073, 0.354, 0.509], ["Ca", 0.7184, 0.5406, 0.7722], ["O", 0.7156, 0.2412, 0.6313], ["Ca", 0.0933, 0.9359, 0.7662], ["Ca", 0.9016, 0.8898, 0.5988], ["Ca", 0.0096, 0.4358, 0.362], ["Ca", 0.2591, 0.897, 0.8561], ["Ca", 0.2377, 0.494, 0.8487], ["O", 0.2314, 0.934, 0.4554], ["Ca", 0.5976, 0.9352, 0.8129], ["Ca", 0.4774, 0.6786, 0.3795], ["O", 0.0956, 0.1395, 0.3329], ["O", 0.2807, 0.0171, 0.3111], ["O", 0.0339, 0.1109, 0.5636], ["O", 0.0326, 0.8401, 0.8475], ["O", 0.9824, 0.9001, 0.6905], ["O", 0.5487, 0.3231, 0.7436], ["O", 0.4702, 0.8892, 0.3603], ["O", 0.3588, 0.421, 0.7915], ["O", 0.4574, 0.0108, 0.5381], ["Ca", 0.3235, 0.8112, 0.4848], ["O", 0.2313, 0.7264, 0.2695], ["Ca", 0.1688, 0.0255, 0.3912], ["Ca", 0.2124, 0.0596, 0.6571], ["O", 0.8197, 0.1764, 0.3279], ["Hf", 0.2921, 0.6023, 0.6222], ["Ca", 0.3987, 0.3818, 0.7011], ["O", 0.0195, 0.8006, 0.3709], ["Ca", 0.3466, 0.7969, 0.7159], ["Ca", 0.5433, 0.2205, 0.5801], ["O", 0.8794, 0.9972, 0.2469], ["O", 0.058, 0.407, 0.7965], ["O", 0.5886, 0.8637, 0.7341], ["Ca", 0.6038, 0.3993, 0.3999], ["O", 0.2577, 0.3459, 0.2435], ["Ca", 0.9054, 0.2055, 0.6218], ["O", 0.4173, 0.5385, 0.5937], ["Ca", 0.1028, 0.965, 0.5124], ["Ca", 0.4736, 0.5735, 0.5067], ["O", 0.1135, 0.8679, 0.2107], ["Ca", 0.8282, 0.9639, 0.717], ["Ca", 0.7936, 0.33, 0.4714], ["Ca", 0.6128, 0.9165, 0.5534], ["Ca", 0.3343, 0.2557, 0.3105], ["O", 0.8286, 0.5791, 0.6106], ["Ca", 0.2999, 0.8739, 0.6005], ["O", 0.4174, 0.7256, 0.8422], ["O", 0.2425, 0.3811, 0.4982], ["O", 0.6062, 0.1112, 0.7705], ["O", 0.702, 0.7253, 0.8132], ["O", 0.6001, 0.5933, 0.4276], ["Ca", 0.4353, 0.1518, 0.4691], ["Ca", 0.6199, 0.9875, 0.4236], ["O", 0.1619, 0.6757, 0.6593], ["Hf", 0.4039, 0.3265, 0.8452], ["Ca", 0.0318, 0.9225, 0.2858], ["O", 0.4105, 0.4569, 0.8991], ["O", 0.9498, 0.5551, 0.5008], ["O", 0.9173, 0.7787, 0.4807], ["Ca", 0.8264, 0.3005, 0.7691], ["O", 0.2786, 0.8978, 0.7756], ["Hf", 0.4274, 0.1165, 0.7564], ["Ca", 0.692, 0.4147, 0.6687], ["O", 0.3952, 0.0187, 0.6836], ["O", 0.7405, 0.9393, 0.8853], ["O", 0.3702, 0.2385, 0.3984], ["Ca", 0.9986, 0.6237, 0.2428], ["O", 0.7814, 0.0396, 0.4889], ["Ca", 0.502, 0.647, 0.7608], ["O", 0.1137, 0.8971, 0.5936], ["Hf", 0.995, 0.6821, 0.4359], ["Ca", 0.5611, 0.6786, 0.8912], ["O", 0.7658, 0.4645, 0.2118], ["Ca", 0.7428, 0.8169, 0.4643], ["O", 0.6894, 0.7452, 0.5515], ["Hf", 0.8664, 0.8633, 0.8503], ["O", 0.9913, 0.3048, 0.4343], ["Ca", 0.0088, 0.2276, 0.2719], ["O", 0.16, 0.653, 0.4226], ["Ca", 0.2467, 0.3163, 0.5792], ["O", 0.8761, 0.5044, 0.7256], ["Hf", 0.9807, 0.1813, 0.4994], ["O", 0.736, 0.8813, 0.3799], ["Ca", 0.6047, 0.7077, 0.6374], ["O", 0.062, 0.0949, 0.4505], ["Ca", 0.7814, 0.7052, 0.3573], ["O", 0.251, 0.1508, 0.738], ["Ca", 0.987, 0.5153, 0.5823], ["O", 0.3267, 0.5716, 0.7005], ["O", 0.2305, 0.659, 0.5548], ["O", 0.9945, 0.4276, 0.2737], ["Ca", 0.7447, 0.293, 0.2724], ["O", 0.3789, 0.1302, 0.8362], ["O", 0.9352, 0.004, 0.7954], ["O", 0.5057, 0.7814, 0.4732], ["O", 0.6253, 0.4268, 0.8495], ["Ca", 0.9777, 0.7027, 0.6704], ["O", 0.5804, 0.3543, 0.3109], ["Ca", 0.6148, 0.0356, 0.6759], ["Ca", 0.5093, 0.1129, 0.34], ["O", 0.1183, 0.4069, 0.6266], ["Ca", 0.2411, 0.7985, 0.3495], ["O", 0.8552, 0.6974, 0.2793], ["O", 0.5683, 0.0671, 0.259], ["O", 0.9218, 0.2071, 0.7142], ["O", 0.9403, 0.3154, 0.5386], ["O", 0.7801, 0.7019, 0.9102], ["Ca", 0.3406, 0.9407, 0.2389], ["Ca", 0.6551, 0.9324, 0.2975], ["O", 0.3857, 0.2606, 0.6255], ["Ca", 0.298, 0.565, 0.2767], ["O", 0.7616, 0.965, 0.6325], ["Ca", 0.9165, 0.0988, 0.3832], ["O", 0.6213, 0.5838, 0.7034], ["O", 0.6083, 0.1833, 0.4201], ["Ca", 0.1254, 0.4994, 0.4871], ["O", 0.2528, 0.4888, 0.3567], ["Ca", 0.0965, 0.2292, 0.7755], ["Ca", 0.2266, 0.3251, 0.4143], ["Ca", 0.6397, 0.5465, 0.2578], ["O", 0.1786, 0.2351, 0.8587], ["Ca", 0.7651, 0.5842, 0.5306], ["O", 0.5413, 0.6681, 0.2949], ["H", 0.7305, 0.4029, 0.1829], ["H", 0.8392, 0.9346, 0.2183], ["H", 0.2676, 0.3346, 0.2076], ["H", 0.0532, 0.8828, 0.1882], ["H", 0.8442, 0.6664, 0.9127], ["H", 0.1386, 0.1836, 0.8897], ["H", 0.6677, 0.4952, 0.8766], ["H", 0.7666, 0.0059, 0.9127]]}, "definitions": "The barrier for holes is the channel's valence edge less the insulator's, and that for electrons is the insulator's conduction edge less the channel's. By our own rule, the glass's valence edge passes over one filled level for every 20 anions, which in oxides usually puts it 0.2 to 0.7 eV under the highest, and with nitrogen can put it further. Its conduction edge passes over up to as many empty levels that are spread over fewer than ten atoms.", "notes_on_the_results": {"caveats": ["Half or more of this design's stacks partly crystallised, so its mean barriers aren't those of a wholly amorphous insulator."]}, "run_times": ["r²SCAN and HSE06 on the channel in our DFT code, 2 runs (3 to 12 atoms): 22 to 28 s each on 16 vCPUs (AMD EPYC, Intel Xeon).", "melt, quench and vibrations of the glass with PET-MAD, 6 runs (109 atoms): 2,020 to 2,781 s each on 4 vCPUs (AMD EPYC).", "r²SCAN relaxation of the glass in our DFT code, 6 runs (109 atoms): 121 to 894 s each on 16 vCPUs (AMD EPYC).", "levels of the glass in our DFT code, once with HSE06 and twice with dielectric-dependent PBE0, 6 runs (109 atoms): 330 to 530 s each on 16 vCPUs (AMD EPYC).", "melt and quench of the film with PET-MAD, 16 runs (134 atoms): 1,452 to 2,256 s each on 4 vCPUs (AMD EPYC, Intel Xeon).", "relaxation of the sheet on the film with PET-MAD and D3, 16 runs (170 atoms): 357 to 1,421 s each on 4 vCPUs (AMD EPYC, Intel Xeon).", "r²SCAN+rVV10 relaxation of the stack in our DFT code, 16 runs (170 atoms): 91 to 228 s each on 16 vCPUs (AMD EPYC, Intel Xeon)."]}